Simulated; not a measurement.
{"property": "XPS core-level shifts at a defect", "host": "bixbyite In₂O₃", "formula": "In2O3", "space_group": "Ia-3", "defect": "C on a site of O next to Zn on a site of In", "symbol": "C_O–Zn_In(+3)", "charge": 3, "series": ["Core-level shifts of Zn in bixbyite In₂O₃", "Core-level shifts of the host's atoms around a guest on a site of O next to Zn on a site of In in bixbyite In₂O₃"], "method": "Every value is calculated by DFT, and not measured, in the plane-wave PAW program VASP 6.6.1. The cell has 160 sites, on a lattice from r²SCAN in our DFT code, with one mean-value k-point, a cutoff of 410 eV, a finer grid for the density than usual and the PAW files C, In_d, O and Zn. The start is the lowest state of this charge in an earlier search of many sites, shapes and spins, in r²SCAN and HSE06. Its relaxation is in the meta-GGA r²SCAN, as a closed shell. That state's bonds, charges and core levels are used to choose at most three atoms, within 5.5 Å of the defect. On that structure, r²SCAN, the screened hybrid HSE06 and the GGA PBEsol give each one's binding energy as the difference of two total energies (ΔSCF), without and with a whole core hole. Its electron leaves the cell, the valence electrons relax, and the atoms and the other core electrons are held. The hole has no spin, and there is no spin–orbit coupling. Such an energy holds a constant of the PAW file, so only its shift is given, from a reference in the same supercell. Our own code aligns each cell with the perfect one by its far atoms' core levels, and takes out the potential of a charged defect's images, as Kumagai and Oba's point charges (Phys. Rev. B 89, 195205) in the crystal's calculated static permittivity. Bader charges are from critic2, with the smooth valence density summed in the whole density's basins, so they can differ from all-electron ones. The warm-ups start from neutral atoms' density, which in a charged cell draws a harmless warning from VASP's mixer (BRMIX).", "definitions": "A positive shift is to a higher binding energy. It's that between two peaks of one sample, with one Fermi level, in the limit of few defects. A defect that moves the Fermi level also moves all the peaks together, which isn't counted. A charged defect's own potential is counted, with no screening by free carriers or by a nearby defect of the other sign. The initial-state part is from the Kohn–Sham core level in the ground state, and the screening part is the rest, which is negative where the electrons screen the hole better than at the reference. The final state is the one that an SCF with a closed shell reached, and there are no satellites, widths or intensities. Few atoms lie beside a dilute defect, so a shift doesn't show that its peak could be seen. A small v is a vacancy.", "lab_check": "This method missed its lab check, whose mark was a mean miss of 25%. On 36 shifts of a host's atom with one or two known bonds changed, r²SCAN's mean miss was 0.63 eV, or 56% of the measured shifts' mean size (59% in HSE06 and 52% in PBEsol). Of the 34 that were measured at 0.3 eV or more, it gave 33 the right sign and 1 almost no shift, but it gave the smaller shift of Si–H in silicon the wrong sign. All are lines of O, C, Si, Ge or As, so no metal's line was checked, and none was measured at a lone defect in a bulk crystal. They are of the same bond at a surface, at an interface or in a film, where its strain, screening and charge differ. Our shift was too large in 13 of the 14 where our defect was charged (mostly O–H), and too small in 15 of the 22 where it was neutral. On 6 shifts between two forms of a guest, mostly in heavily doped or implanted samples, r²SCAN's mean miss was 2.55 eV (89%), with every sign right. Most of that miss is from two shifts in SiO₂ between forms of opposite charge, which it made about 2.5 times too large.", "known_error": "In our tests in r²SCAN, a cell about twice as large moved 35 shifts at 16 charged defects by a mean 0.02 eV (1.5% of their mean size) and at most 0.08, and 12 shifts at 6 neutral ones by a mean 0.04 eV (6%) and at most 0.15, at a deep defect in silicon. A cutoff of 600 eV with harder PAW files for the light elements moved 20 shifts by a mean 0.01 eV (0.7%). Like atoms' core levels in the perfect cells differ by up to 0.04 eV, and mostly by under 0.01, so a shift of under 0.1 eV means little. Searching 61 defects again, with three times the random moves, found a lower state at 7 of their 183 stable charges (4%).", "lines": [{"line": "C 1s", "atom": "C1", "which": "the defect's own C", "neighbours_in_r²SCAN": "2 O at 1.29 Å and 1 Zn at 1.91 Å", "Bader_charge_in_r²SCAN_e": 1.28, "against": "the line of C_O(+2) in the same crystal", "no_value": {"r²SCAN": "Its reference gave no value. With the core hole, the electrons didn't pass our tests of convergence."}}, {"line": "Zn 2p", "atom": "Zn2", "which": "the defect's own Zn", "neighbours_in_r²SCAN": "1 C at 1.91 Å and 3 O at 1.95 to 1.98 Å", "Bader_charge_in_r²SCAN_e": 1.14, "against": "the line of Zn_In(-1) in the same crystal", "shift_eV": {"r²SCAN": 1.84, "HSE06": 1.85, "PBEsol": 1.82}, "agreement_between_methods": "The three methods agree on the sign. They span 0.03 eV, or 2% of their mean size.", "parts_in_r²SCAN_eV": {"initial_state": 2.82, "screening": -0.98}, "alignment_and_images_included_in_r²SCAN_eV": 1.16, "reference_sites_in_r²SCAN": [{"neighbours": "6 O at 2.16 to 2.17 Å", "Bader_charge_e": 1.36}]}, {"line": "O 1s", "atom": "O4", "which": "the O whose bonds the defect changes most, or one of several such, which is on or near a site of its own, 1.3 Å from the nearest part of the defect", "neighbours_in_r²SCAN": "1 C at 1.29 Å and 2 In at 2.28 to 2.35 Å", "Bader_charge_in_r²SCAN_e": -1.3, "against": "the line of O in the perfect crystal", "shift_eV": {"r²SCAN": 3.4, "HSE06": 3.43, "PBEsol": 3.21}, "agreement_between_methods": "The three methods agree on the sign. They span 0.22 eV, or 7% of their mean size.", "parts_in_r²SCAN_eV": {"initial_state": 2.79, "screening": 0.61}, "alignment_and_images_included_in_r²SCAN_eV": 0.75, "reference_sites_in_r²SCAN": [{"neighbours": "4 In at 2.13 to 2.23 Å", "Bader_charge_e": -1.29}]}], "structure_in_r²SCAN": {"shape": "One C lies between the sites, with 2 O at 1.29 Å and 1 Zn at 1.91 Å. One Zn lies 0.78 Å from a 6-fold site of In, with 1 C at 1.91 Å and 3 O at 1.95 to 1.98 Å. A 4-fold site of O is empty, 2.68 Å from the C and 2.24 Å from the Zn. Those two atoms are 1.91 Å apart. The site of In that holds Zn is of kind 2 of 2, which has 6 O at 2.13 to 2.23 Å in the perfect crystal.", "largest_force_eV_per_Å": 0.03, "triplet_above_the_closed_shell_at_this_structure_and_k_point_eV": 1.91, "nearest_and_most_shifted_atoms": {"columns": "atom, x, y and z (Å from the defect's middle), Bader charge (e), and initial-state shift (eV; C 1s, In 3d, O 1s and Zn 2p) from its own site in the perfect crystal, or for one of the defect's own atoms from its reference", "rows": ["C1 -0.345 0.387 1.257 +1.28 -0.02", "Zn2 -0.545 0.664 -0.625 +1.14 +2.82", "O3 0.298 1.292 1.909 -1.30 +2.72", "O4 -1.197 -0.378 1.858 -1.30 +2.79", "O5 1.009 1.728 -1.147 -1.26 +1.39", "O6 -1.843 -0.709 -1.154 -1.26 +1.44", "O7 -1.829 2.167 -0.787 -1.27 +0.83", "In8 2.531 -2.085 0.583 +1.86 +1.38", "In9 -0.594 -2.082 -2.221 +1.87 +1.37", "In10 2.155 0.295 -2.184 +1.88 +1.19", "O11 3.380 -0.586 -0.679 -1.26 +1.53", "O12 0.506 -0.573 -3.232 -1.27 +1.38", "O13 0.855 -2.863 1.513 -1.28 +1.24", "In14 -0.475 3.151 -2.139 +1.94 +0.79", "In15 -3.044 0.905 -2.115 +1.94 +0.80", "O16 -1.411 1.638 -3.430 -1.28 +0.77"]}, "references": {"C_O(+2)": "One C lies between the sites, with 2 O at 1.28 to 1.31 Å and 2 In at 2.21 to 2.59 Å. A 4-fold site of O is empty, 2.30 Å from the C. Of the host's other atoms, these have drawn apart: In–O from 2.23 to 3.12 Å and O–In from 2.18 to 2.91 Å.", "Zn_In(-1)": "One Zn lies on a 6-fold site of In, with 6 O at 2.16 to 2.17 Å. The site of In that holds Zn is of kind 1 of 2, which has 6 O at 2.18 Å in the perfect crystal."}, "primitive_cell_Å": ["5.0785 5.0785 5.0785", "5.0785 -5.0785 -5.0785", "-5.0785 5.0785 -5.0785"], "supercell_matrix": [[-1, 1, 0], [-1, -1, -2], [-1, -2, -1]], "nearest_image_Å": 14.4}, "run_times": ["r²SCAN relaxation in VASP, with core levels and a triplet's single point, 3 runs (160 atoms): 1,009 to 3,617 s each on 16 vCPUs (AMD EPYC, Intel Xeon).", "r²SCAN relaxation of the perfect cell in VASP, with core levels (160 atoms): 517 s on 16 vCPUs (AMD EPYC).", "r²SCAN single point in VASP, and its Bader charges in critic2, 4 runs (160 atoms): 517 to 1,371 s each on 16 vCPUs (AMD EPYC, Intel Xeon).", "r²SCAN single points without a core hole and with each, in VASP, from a semilocal warm-up, 4 runs (160 atoms): 1,301 to 4,138 s each on 16 vCPUs (AMD EPYC, Intel Xeon).", "r²SCAN single points without a core hole and with each, in VASP, from a semilocal warm-up (160 atoms): 4,746 s on 32 vCPUs (AMD EPYC).", "HSE06 single point without a core hole, in VASP, from a semilocal warm-up, 3 runs (160 atoms): 1,789 to 2,645 s each on 16 vCPUs (AMD EPYC).", "HSE06 single point with a core hole, in VASP, from a semilocal warm-up, 4 runs (160 atoms): 1,771 to 2,513 s each on 16 vCPUs (AMD EPYC, Intel Xeon).", "PBEsol single points without a core hole and with each, in VASP, from a semilocal warm-up, 3 runs (160 atoms): 456 to 2,283 s each on 16 vCPUs (AMD EPYC).", "PBEsol single point without a core hole, in VASP, from a semilocal warm-up (160 atoms): 293 s on 16 vCPUs (Intel Xeon)."]}